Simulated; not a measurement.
{"formula": "EuOs4Sb12", "space_group": "Im-3", "property": "Bader charges", "method": {"name": "r²SCAN+rVV10, with Bader's analysis of the density", "program": "our DFT code", "known_error": "In our tests on over 100 crystals, our DFT code's and VASP's mean charges of an element differed by 0.01 e in the median, and by about 0.3 e at most, in perchlorates, where our DFT code's match a calculation with all the electrons."}, "notes": ["A Bader charge is not an oxidation state: in a salt it's usually smaller, and in an alloy it also counts how the atoms share the space.", "Our own script averages the atoms' charges, and gives any maximum of the density on a bond between two like atoms of a non-metal or metalloid to those atoms.", "Electrons between the atoms, as in an electride, count as an atom's unless the density has a maximum there.", "The values leave out spin–orbit coupling.", "The remaining notes are on the crystal's structure and ground state.", "r²SCAN puts Eu's filled 4f levels too high, which narrows the gap of a compound of divalent Eu or closes it, and its volume can be 5% too small."], "caution": "The crystal's structure or ground state is in some doubt; see the notes after the results.", "values": {"mean_charges_e": {"Eu": 1.41, "Os": -0.71, "Sb": 0.12}, "mean_basin_volumes_Å3": {"Eu": 21.1, "Os": 21.7, "Sb": 24.9}}, "structure": {"cell": {"a": 9.336}, "sites": [["Eu", "2a", 0, 0, 0], ["Os", "8c", 0.25, 0.25, 0.25], ["Sb", "24g", 0, 0.1567, 0.3409]], "relaxed_in": "r²SCAN+rVV10", "starting_structure": "a calculated one from the Materials Project"}, "ground_state": {"method": "r²SCAN+rVV10", "program": "our DFT code", "energy_above_hull_meV_per_atom": 0, "magnetic_order": "ferromagnetic"}, "notes_on_the_results": {"notes": ["The remaining notes are on the crystal's structure and ground state.", "The ground state's Fermi level lies about 0.8 eV below a gap of about 0.5 eV, with 2 holes between them for every 17 atoms.", "r²SCAN+rVV10 can choose the wrong magnetic order in a metal."]}, "run_times": {"this_property": ["Our DFT code, r²SCAN+rVV10 single point with Bader charges (17 atoms, 6×6×6 k-mesh, spin-polarised): 55 s on 16 vCPUs (AMD EPYC)."]}}